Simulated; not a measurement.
{"formula": "C6H12BNO6", "space_group": "C222_1", "property": "orbital make-up of the electronic states", "method": {"name": "r²SCAN+rVV10, with Löwdin's projections of the states", "program": "our DFT code", "known_error": "In our tests on 61 crystals, our DFT code and VASP agreed within 0.05 eV on a centre and 1 point on a share nine times in ten, but another choice of orbitals often changes a share by 10 to 60% of itself, and typically moves a centre by 0.1 eV, or by 0.3 for an early metal's d and 0.7 for a metal's p."}, "notes": ["Our DFT code projects the states on free atoms' orbitals, made orthogonal by Löwdin's method, and our own script averages over energy, so counts and shares are approximate.", "A shell's centre is the mean energy of the middle 80% of its filled states, over all its element's atoms, and its marks are the means around their 10% and 90% points. Its count includes its share of the bonds, so a formally empty shell has one too.", "What a shell has below the lowest energy that is counted, as in the 2s bands of N, O and F, is left out, so its count can be short.", "Energies are from the valence-band top, and states are counted down to −12 eV. A shell may have gaps between its marks, so its centre is a mean and needn't be a level. Weight in a distant band can pull a mark far out, and the centre too.", "The shares of the highest filled and the lowest empty state are means over any states that are degenerate with them. Those within 0.3 eV can differ, since a flatter band nearby can outweigh that state.", "The rest of the states lies in shells that aren't named, such as most elements' outer s, or in no orbital, as between the atoms.", "The remaining notes are on the crystal's structure and ground state.", "In a crystal of molecules, the gap in r²SCAN+rVV10 was typically 35 to 45% narrower than by G₀W₀ in our tests."], "structure": {"cell": {"a": 9.463, "b": 11.623, "c": 8.174}, "sites": [["C", "8c", 0.1493, 0.1555, 0.1101], ["C", "8c", 0.1756, 0.2167, 0.9487], ["C", "8c", 0.2216, 0.1326, 0.8171], ["H", "8c", 0.01, 0.43, 0.974], ["H", "8c", 0.072, 0.0864, 0.095], ["H", "8c", 0.1067, 0.2169, 0.1977], ["H", "8c", 0.1306, 0.4801, 0.1023], ["H", "8c", 0.2473, 0.1191, 0.1577], ["H", "8c", 0.2423, 0.2177, 0.4641], ["B", "4b", 0, 0.7992, 0.25], ["O", "8c", 0.0504, 0.2673, 0.8855], ["O", "8c", 0.1225, 0.1227, 0.7061], ["O", "8c", 0.1663, 0.4195, 0.3125], ["N", "4a", 0.5715, 0, 0]], "relaxed_in": "r²SCAN+rVV10", "starting_structure": "a measured one from the Crystallography Open Database"}, "values": {"filled_shells": {"C 2p": {"electrons_per_atom": 2.6, "centre_eV": -4.74, "lower_mark_eV": -8.8, "upper_mark_eV": -1.8}, "H 1s": {"electrons_per_atom": 0.6, "centre_eV": -5.21, "lower_mark_eV": -9.4, "upper_mark_eV": -2.2}, "B 2p": {"electrons_per_atom": 1.1, "centre_eV": -6.25, "lower_mark_eV": -8.8, "upper_mark_eV": -2.1}, "O 2p": {"electrons_per_atom": 4.7, "centre_eV": -3.32, "lower_mark_eV": -8.0, "upper_mark_eV": -0.4}, "N 2p": {"electrons_per_atom": 4.2, "centre_eV": -7.07, "lower_mark_eV": -7.6, "upper_mark_eV": -5.3}}, "shares_within_0.3_eV_of_the_valence_band_top_percent": {"O 2p": 82, "C 2p": 12, "H 1s": 2, "N 2p": 1, "the rest": 3}, "shares_within_0.3_eV_of_the_conduction_band_bottom_percent": {"C 2p": 52, "O 2p": 32, "H 1s": 7, "the rest": 8}, "shares_of_the_highest_filled_state_percent": {"O 2p": 82, "C 2p": 13, "H 1s": 2, "N 2p": 1, "the rest": 2}, "shares_of_the_lowest_empty_state_percent": {"C 2p": 50, "O 2p": 29, "H 1s": 11, "the rest": 10}}, "ground_state": {"method": "r²SCAN+rVV10", "program": "our DFT code", "energy_above_hull_meV_per_atom": 119, "magnetic_order": "none"}, "notes_on_the_results": {"notes": ["The remaining notes are on the crystal's structure and ground state.", "Its volume ends 6% smaller than in the measured structure from which it began. The calculation leaves out thermal and zero-point expansion."]}, "run_times": {"this_property": ["Our DFT code, r²SCAN+rVV10 single point with density of states (52 atoms, 48 k-points, 448-point k-mesh for the density of states): 1.9 min on 16 vCPUs (Intel Xeon)."]}}